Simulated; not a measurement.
{"formula": "Sr3Sc2O5Te", "space_group": "P4/mmm", "property": "surface energy and band edges", "of": {"face": "(0 0 1)", "termination": "half a plane of Te, with Sr at 1.89 Å beneath it as cut"}, "method": {"name": "r²SCAN on a slab, with HSE06 for the band edges that are marked so", "program": "dft", "known_error": "In our tests on ten faces, ionisation energies were on average 0.4 eV off in HSE06 and 0.8 in r²SCAN, and up to 1.1 and 1.7 too low (MgO), and seven faces' affinities 0.3 and 0.4 eV off on average, and up to 0.9 and 1.2; the surface energy is untested."}, "notes": ["The band edges are the crystal's own, and leave out the face's states in the gap.", "The cut leaves half of one plane on each side, and a face that ends in a whole plane can have very different values.", "The cut breaks 23.5 Sr–Te (3.48 Å) and 5.9 Sc–Te (3.63 Å) bonds per nm², for the two new faces together.", "The slab is bare and stoichiometric. A learned potential (PET-OMat) chose its cut and starting positions, from which r²SCAN relaxed it, with its middle held. A reconstruction may have been missed.", "The values leave out spin–orbit coupling.", "The remaining notes are on the crystal's structure and ground state.", "The gap in r²SCAN is typically 20 to 30% too narrow, by our tests."], "structure": {"cell": {"a": 4.129, "c": 11.179}, "sites": [["Sr", "1a", 0, 0, 0], ["Sr", "2g", 0, 0, 0.3307], ["Sc", "2h", 0.5, 0.5, 0.1757], ["O", "1c", 0.5, 0.5, 0], ["O", "4i", 0, 0.5, 0.1974], ["Te", "1d", 0.5, 0.5, 0.5]], "relaxed_in": "r²SCAN", "starting_structure": "a calculated one, made by putting other elements into a structure from the Materials Project or the Crystallography Open Database and relaxing it with the learned potential PET-OMat", "slab": {"atoms": 44, "thickness_A": 22.4, "surface_cell": {"a": 5.84, "b": 5.84, "gamma": 90.0}}}, "values": {"surface_energy_J_per_m2": 0.67, "ionisation_energy_eV": 5.98, "electron_affinity_eV": 3.22, "ionisation_energy_hse06_eV": 6.21, "electron_affinity_hse06_eV": 3.04, "gap_at_face_eV": 1.84, "empty_surface_states_below_conduction_bottom_eV": 0.92, "tensile_surface_stress_averaged_over_directions_N_per_m": 0.5, "outer_atoms_move_out_from_slab_middle_A": {"Te": -0.29}}, "ground_state": {"method": "r²SCAN", "program": "dft", "energy_above_hull_meV_per_atom": 14, "magnetic_order": "none"}, "run_times": {"this_property": ["The learned potential PET-OMat, first guess at the structure, which DFT may not use (11 atoms): 10 s on 4 vCPUs (AMD EPYC).", "The learned potential PET-OMat, screening and relaxations of candidate slabs, 3 runs (at most 128 atoms): from 2.9 min (1 face) to 5.8 min (12 faces) on 16 vCPUs, summing to 12 min.", "r²SCAN relaxation in a fixed cell (22 atoms, 9 k-points, cell with vacuum, 8 steps): 58 s on 4 vCPUs (Intel Xeon).", "r²SCAN relaxation in a fixed cell, 4 runs (cell with vacuum): from 12 s (44 atoms, 9 k-points, 7 steps) to 2.5 min (110 atoms, 4 k-points, 17 steps) on 16 vCPUs (AMD EPYC), summing to 5.6 min.", "r²SCAN single point, 5 runs: from 18 s (22 atoms, 9 k-points, cell with vacuum) to 59 s (44 atoms, 16 k-points, cell with vacuum) on 4 vCPUs (Intel Xeon), summing to 3.0 min.", "r²SCAN single point, 5 runs: from 9 s (22 atoms, 44 k-points) to 2.3 min (110 atoms, 4 k-points, cell with vacuum) on 16 vCPUs, summing to 4.6 min.", "r²SCAN single point with band energies, 2 runs (cell with vacuum): 27 s (44 atoms, 16 k-points, bands at 17 k-points) and 2.2 min (132 atoms, 6 k-points, bands at 14 k-points) on 16 vCPUs (AMD EPYC).", "r²SCAN single point with band energies, 2 runs (11 atoms, bands at 1 k-point): 11 s (36 k-points) and 12 s (50 k-points) on 4 vCPUs (Intel Xeon).", "HSE06 single point with band energies (11 atoms, 50 k-points, bands at 2 k-points): 10 s on 16 vCPUs (AMD EPYC).", "HSE06 single point, 2 runs (cell with vacuum): 69 s (22 atoms, 9 k-points) and 99 s (88 atoms, 2 k-points) on 16 vCPUs.", "Together these used 7.7 vCPU-hours.", "These runs were for 3 cuts of its faces together."]}}